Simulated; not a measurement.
{"formula": "Sr2CaPd8Pt", "space_group": "R-3m", "property": "relaxed structure and formation energy", "method": {"name": "r²SCAN", "program": "dft", "known_error": "On alloys and other crystals with few anions or none in our tests, it missed measured formation enthalpies by 0.05 eV per atom and volumes by 1.5% on average. Its competing phases and elements may have used any of our builds. Put on one zero, their energies agreed within 0.13 meV per atom in nine of ten, but about one magnetic run in fifty ended in another state."}, "notes": ["A learned potential took the relaxation's first steps, and DFT finished it. No distortion of lower symmetry was looked for, except any that an order of spins or orbitals brings, so the crystal may be unstable against one.", "The values with spin–orbit coupling rest on a further run, with no atom moved. All the others leave it out.", "The hull is built from a list of measured and predicted phases of these elements, in the same method. Most of those were relaxed by a learned potential and then loosely by DFT, which in a few left the potential's cell as it was.", "In our tests the cohesive energies of 22 transition metals missed by 0.4 eV per atom on average, and a compound carries its elements' errors in proportion.", "The states at the Fermi level are averaged over about 0.1 eV.", "A label such as Pd1 counts that element's sites, in the structure's order.", "The formation energy is relative to fcc Sr (ferromagnetic in r²SCAN, unlike the real metal; the moments lower that metal by about 8 meV per Sr atom), fcc Ca, fcc Pd (ferromagnetic in r²SCAN, unlike the real metal; the moments lower that metal by about 10 meV per Pd atom) and fcc Pt.", "Our list of phases has no other structure of this formula, so none was compared."], "structure": {"cell": {"a": 5.413, "c": 26.94}, "sites": [["Sr", "6c", 0, 0, 0.1397], ["Ca", "3a", 0, 0, 0], ["Pd", "6c", 0, 0, 0.3323], ["Pd", "18h", 0.1664, 0.8336, 0.2504], ["Pt", "3b", 0, 0, 0.5]], "relaxed_in": "r²SCAN", "before_relaxation": {"source": "a calculated one from the Open Quantum Materials Database", "space_group": "R-3m", "cell": {"a": 5.459, "c": 26.992}, "sites": [["Sr", "6c", 0, 0, 0.1405], ["Ca", "3a", 0, 0, 0], ["Pd", "6c", 0, 0, 0.3324], ["Pd", "18h", 0.1663, 0.8337, 0.2502], ["Pt", "3b", 0, 0, 0.5]]}}, "values": {"formation_energy_eV_per_atom": -0.57, "energy_above_hull_meV_per_atom": 30, "cohesive_energy_eV_per_atom": 4.25, "band_gap_eV": 0.0, "states_at_fermi_level_per_eV_per_atom": 0.73, "unenhanced_sommerfeld_coefficient_mJ_per_K2_per_mol_of_atoms": 1.73, "density_g_per_cm3": 9.19, "volume_Å3_per_atom": 18.99, "magnetic_order": "none", "formation_energy_with_spin_orbit_eV_per_atom": -0.562, "band_gap_with_spin_orbit_eV": 0.0, "states_at_fermi_level_with_spin_orbit_per_eV_per_atom": 0.73, "dimensions_of_bonding": 3, "is_polar": false, "nearest_neighbours_Å": {"Pd–Pd": 2.7, "Pd–Pt": 2.75, "Sr–Pd": 3.11, "Ca–Pd": 3.13}, "neighbours": {"Sr": "9 Pd (6 at 3.11 and 3 at 3.37 Å), 3 Pt at 3.21 Å, 3 Sr at 3.45 Å and 1 Ca at 3.76 Å", "Ca": "18 Pd (6 at 3.13 and 12 at 3.51 Å) and 2 Sr at 3.76 Å", "Pd1": "9 Pd (3 at 2.70, 3 at 2.75 and 3 at 3.13 Å) and 3 Ca at 3.13 Å", "Pd2": "6 Pd (3 at 2.70, 2 at 2.71 and 1 at 2.75 Å), 1 Pt at 2.75 Å, 3 Sr (2 at 3.11 and 1 at 3.37 Å) and 2 Ca at 3.51 Å [icosahedron]", "Pt": "6 Pd at 2.75 Å and 6 Sr at 3.21 Å [icosahedron]"}, "lowest_mixture_of_other_formulas": [{"formula": "Sr3Pd8Pt", "space_group": "R-3m", "share_of_atoms": 0.5, "formation_energy_eV_per_atom": -0.581, "structure_is_from": "OQMD"}, {"formula": "SrCa2Pd8Pt", "space_group": "R-3m", "share_of_atoms": 0.5, "formation_energy_eV_per_atom": -0.618, "structure_is_from": "OQMD"}], "energy_above_that_mixture_meV_per_atom": 30}, "notes_on_the_results": {"notes": ["No lower state came from starting with parallel or opposed spins."]}, "run_times": {"relaxation_and_ground_state": ["The learned potential PET-MAD, first guess at the structure, which DFT may not use (12 atoms): 13 s on 4 vCPUs (Intel Xeon).", "r²SCAN single point, 13 runs (12 atoms): from 14 s (49 k-points, spin-polarised) to 43 s (196 k-points, spin-polarised, light settings) on 4 vCPUs (AMD EPYC), summing to 5.7 min.", "r²SCAN single point, 5 runs (spin-polarised, light settings): from 9 s to 37 s (both of those: 12 atoms, 196 k-points) on 16 vCPUs (AMD EPYC), summing to 2.1 min.", "r²SCAN relaxation, 2 runs (12 atoms): 11 s (196 k-points, 5 steps) and 15 s (500 k-points, 4 steps) on 16 vCPUs (AMD EPYC).", "r²SCAN single point with band energies (12 atoms, 242 k-points, bands at 98 k-points): 13 s on 16 vCPUs (AMD EPYC).", "r²SCAN single point with density of states (12 atoms, 108 k-points, 864-point k-mesh for the density of states): 11 s on 16 vCPUs (AMD EPYC).", "r²SCAN+SOC single point with density of states (12 atoms, 108 k-points, 864-point k-mesh for the density of states): 35 s on 16 vCPUs (AMD EPYC).", "Together these used 79 vCPU-minutes."]}}